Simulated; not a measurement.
{"formula": "La5Ru3Ga2", "space_group": "I2_13", "property": "relaxed structure and formation energy", "method": {"name": "r²SCAN", "program": "dft", "known_error": "On alloys and other crystals with few anions or none in our tests, it missed measured formation enthalpies by 0.05 eV per atom and volumes by 1.5% on average. Its competing phases and elements may have used one too. Put on one zero, their energies agreed within 0.13 meV per atom in nine of ten, but about one magnetic run in fifty ended in another state."}, "notes": ["A learned potential took the relaxation's first steps, and DFT finished it. No distortion of lower symmetry was looked for, except any that an order of spins or orbitals brings, so the crystal may be unstable against one.", "The hull is built from a list of measured and predicted phases of these elements, in the same method. Most of those were relaxed by a learned potential and then loosely by DFT, which in a few left the potential's cell as it was.", "In our tests the cohesive energies of 22 transition metals missed by 0.4 eV per atom on average, and a compound carries its elements' errors in proportion.", "The states at the Fermi level are averaged over about 0.1 eV.", "A label such as La1 counts that element's sites, in the structure's order.", "The formation energy is relative to double hcp La, hcp Ru and α-Ga.", "Our list of phases has no other structure of this formula, so none was compared."], "values": {"formation_energy_eV_per_atom": -0.526, "energy_above_hull_meV_per_atom": 0, "cohesive_energy_eV_per_atom": 4.95, "band_gap_eV": 0.0, "states_at_fermi_level_per_eV_per_atom": 0.69, "unenhanced_sommerfeld_coefficient_mJ_per_K2_per_mol_of_atoms": 1.62, "density_g_per_cm3": 7.78, "volume_Å3_per_atom": 24.27, "magnetic_order": "none", "dimensions_of_bonding": 3, "is_polar": false, "nearest_neighbours_Å": {"Ru–Ga": 2.63, "La–Ru": 2.8}, "neighbours": {"La1": "3 Ru at 2.95 Å, 1 Ga at 3.19 Å and 9 La (3 at 3.54, 3 at 3.72 and 3 at 3.76 Å)", "La2": "4 Ru (2 at 2.80 and 2 at 3.38 Å, the nearest two 156° apart), 4 Ga (2 at 3.28 and 2 at 3.36 Å) and 8 La (2 at 3.72, 2 at 3.76 and 4 at 3.97 Å)", "Ru": "2 Ga at 2.63 Å and 6 La (2 at 2.80, 2 at 2.95 and 2 at 3.38 Å)", "Ga": "3 Ru at 2.63 Å and 7 La (1 at 3.19, 3 at 3.28 and 3 at 3.36 Å)"}, "lowest_mixture_of_other_formulas": [{"formula": "LaRuGa", "space_group": "P4/nmm", "share_of_atoms": 0.45, "formation_energy_eV_per_atom": -0.601, "structure_is_by_analogy": true}, {"formula": "La2Ru", "space_group": "Pnma", "share_of_atoms": 0.3, "formation_energy_eV_per_atom": -0.319, "structure_is_from": "OQMD"}, {"formula": "La3RuGa", "space_group": "Pnma", "share_of_atoms": 0.25, "formation_energy_eV_per_atom": -0.484, "structure_is_by_analogy": true}], "energy_above_that_mixture_meV_per_atom": -39}, "structure": {"cell": {"a": 9.902}, "sites": [["La", "8a", 0.1069, 0.1069, 0.1069], ["La", "12b", 0.442, 0, 0.25], ["Ru", "12b", 0.8684, 0, 0.25], ["Ga", "8a", 0.2928, 0.2928, 0.2928]], "relaxed_in": "r²SCAN", "before_relaxation": {"source": "a calculated one from the Open Quantum Materials Database", "space_group": "I2_13", "cell": {"a": 9.924}, "sites": [["La", "8a", 0.108, 0.108, 0.108], ["La", "12b", 0.4409, 0, 0.25], ["Ru", "12b", 0.8707, 0, 0.25], ["Ga", "8a", 0.2943, 0.2943, 0.2943]]}}, "notes_on_the_results": {"notes": ["The relaxed crystal is itself among the listed phases, one built by analogy with a form of La₅Ru₃Al₂.", "No lower state came from starting with parallel or opposed spins."]}, "run_times": {"relaxation_and_ground_state": ["r²SCAN single point, 5 runs (20 atoms): from 22 s (4×4×4 k-mesh, light settings) to 64 s (4×4×4 k-mesh, spin-polarised, light settings) on 4 vCPUs (AMD EPYC), summing to 4.2 min.", "r²SCAN single point, 6 runs: from 18 s (20 atoms, 6×6×6 k-mesh) to 74 s (40 atoms, 32 k-points, spin-polarised, light settings) on 16 vCPUs (AMD EPYC), summing to 3.5 min.", "r²SCAN relaxation (20 atoms, 5×5×5 k-mesh, 5 steps): 19 s on 16 vCPUs (AMD EPYC).", "r²SCAN single point with band energies (20 atoms, 5×5×5 k-mesh, bands at 35 k-points): 29 s on 16 vCPUs (AMD EPYC).", "Together these used 85 vCPU-minutes."]}}